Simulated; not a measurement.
{"formula": "CeGaBr", "space_group": "P-3m1", "property": "Bader charges", "method": {"name": "r²SCAN+rVV10, with Bader's analysis of the density", "program": "our DFT code", "known_error": "In our tests on over 100 crystals, our DFT code's and VASP's mean charges of an element differed by 0.01 e in the median, and by about 0.3 e at most, in perchlorates, where our DFT code's match a calculation with all the electrons."}, "notes": ["A Bader charge is not an oxidation state: in a salt it's usually smaller, and in an alloy it also counts how the atoms share the space.", "Our own script averages the atoms' charges, and gives any maximum of the density on a bond between two like atoms of a non-metal or metalloid to those atoms.", "The remaining notes are on the crystal's structure and ground state.", "r²SCAN leaves the 4f electron of trivalent Ce at the Fermi level, which can make an insulator a metal. A partly filled 4f shell has several states in r²SCAN, and a calculation can end in one that is up to 0.1 eV per atom above the lowest.", "Beside the open 4f shell of trivalent Ce, Eu or Yb, the gap in r²SCAN+rVV10 usually opens at the 4f levels, and was 4 to 8 times too narrow in our tests on five oxides.", "r²SCAN+rVV10 can choose the wrong magnetic order, or give one to a crystal that really has none."], "caution": "The crystal's structure or ground state is in some doubt; see the notes after the results.", "values": {"mean_charges_e": {"Ce": 1.57, "Ga": -0.85, "Br": -0.72}, "mean_basin_volumes_Å3": {"Ce": 22.7, "Ga": 23.5, "Br": 38.7}}, "structure": {"cell": {"a": 4.241, "c": 10.931}, "sites": [["Ce", "2c", 0, 0, 0.195], ["Ga", "2d", "1/3", "2/3", 0.0287], ["Br", "2d", "1/3", "2/3", 0.6386]], "relaxed_in": "r²SCAN+rVV10", "starting_structure": "a calculated one from the Open Quantum Materials Database"}, "ground_state": {"method": "r²SCAN+rVV10", "program": "our DFT code", "energy_above_hull_meV_per_atom": 0, "magnetic_order": "antiferromagnetic", "kind_of_order_is_decided_in_this_method": false}, "notes_on_the_results": {"notes": ["The remaining notes are on the crystal's structure and ground state.", "The magnetic order is undecided, since the states that were compared may fill their orbitals differently."]}, "run_times": {"this_property": ["Our DFT code, r²SCAN+rVV10 single point with Bader charges (12 atoms, 120 k-points, spin-polarised): 3.7 min on 16 vCPUs (Intel Xeon)."]}}